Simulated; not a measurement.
{"formula": "Co2PdPt", "space_group": "Cmmm", "property": "relaxed structure and formation energy", "method": {"name": "r²SCAN", "program": "dft", "known_error": "On magnetic metals in our tests, it missed measured formation enthalpies by 0.08 eV per atom and volumes by 2% on average. Its competing phases and elements may have used any of our builds. Put on one zero, their energies agreed within 0.13 meV per atom in nine of ten, but about one magnetic run in fifty ended in another state."}, "notes": ["A learned potential took the relaxation's first steps, and DFT finished it. No distortion of lower symmetry was looked for, except any that an order of spins or orbitals brings, so the crystal may be unstable against one.", "The values with spin–orbit coupling rest on a further run, with no atom moved and the spins started along c. All the others leave it out.", "The hull is built from a list of measured and predicted phases of these elements, in the same method. Most of those were relaxed by a learned potential and then loosely by DFT, which in a few left the potential's cell as it was.", "In our tests the cohesive energies of 22 transition metals missed by 0.4 eV per atom on average, and a compound carries its elements' errors in proportion.", "The states at the Fermi level are averaged over about 0.1 eV.", "The formation energy is relative to ferromagnetic fcc Co (lower in r²SCAN than its usual form), fcc Pd (ferromagnetic in r²SCAN, unlike the real metal; the moments lower that metal by about 10 meV per Pd atom) and fcc Pt.", "r²SCAN puts the magnetic metals Cr, Fe and Co too low in energy beside many of their compounds, so one that has been made can seem unstable, most of all where that element is among its competing phases. In our tests, the formation energies of CoSb, Co₂P, Zr₂Co, HfCo₂, FeGe, FeSi and Cr₃Si lay about 0.1 to 0.2 eV per atom above measured ones, but those of Pt's alloys with Cr or Fe (CrPt₃, FePt, FePt₃ and Fe₃Pt) lay about as far below.", "r²SCAN can give a metal moments that are too large, or that the real one lacks, and can choose the wrong order."], "structure": {"cell": {"a": 5.325, "b": 7.469, "c": 2.662}, "sites": [["Co", "4e", 0.25, 0.25, 0], ["Pd", "2c", 0.5, 0, 0.5], ["Pt", "2d", 0, 0, 0.5]], "relaxed_in": "r²SCAN", "before_relaxation": {"source": "a calculated one from the Alexandria database", "space_group": "Cmmm", "cell": {"a": 5.376, "b": 7.45, "c": 2.687}, "sites": [["Co", "4e", 0.25, 0.25, 0], ["Pd", "2c", 0.5, 0, 0.5], ["Pt", "2d", 0, 0, 0.5]]}}, "values": {"formation_energy_eV_per_atom": -0.046, "energy_above_hull_meV_per_atom": 53, "cohesive_energy_eV_per_atom": 4.85, "band_gap_eV": 0.0, "states_at_fermi_level_per_eV_per_atom": 0.73, "unenhanced_sommerfeld_coefficient_mJ_per_K2_per_mol_of_atoms": 1.73, "density_g_per_cm3": 13.15, "volume_Å3_per_atom": 13.24, "magnetic_order": "ferromagnetic", "kind_of_order_is_decided_in_this_method": true, "net_moment_μB_per_formula_unit": 4.84, "formation_energy_with_spin_orbit_eV_per_atom": -0.042, "band_gap_with_spin_orbit_eV": 0.0, "states_at_fermi_level_with_spin_orbit_per_eV_per_atom": 0.76, "dimensions_of_bonding": 3, "is_polar": false, "nearest_neighbours_Å": {"Co–Pd": 2.65, "Co–Pt": 2.65}, "neighbours": {"Co": "4 Pd at 2.65 Å, 4 Pt at 2.65 Å and 4 Co at 2.66 Å [cuboctahedron]", "Pd": "8 Co at 2.65 Å, 2 Pd at 2.66 Å and 2 Pt at 2.66 Å [cuboctahedron]", "Pt": "8 Co at 2.65 Å, 2 Pt at 2.66 Å and 2 Pd at 2.66 Å [cuboctahedron]"}, "lowest_mixture_of_other_formulas": [{"formula": "Co3Pt", "space_group": "P6_3/mmc", "share_of_atoms": 0.561, "formation_energy_eV_per_atom": -0.117, "structure_is_from": "the Materials Project"}, {"formula": "CoPd8", "space_group": "I4/mmm", "share_of_atoms": 0.22, "formation_energy_eV_per_atom": -0.021, "structure_is_from": "OQMD"}, {"formula": "CoPdPt2", "space_group": "P4/mmm", "share_of_atoms": 0.22, "formation_energy_eV_per_atom": -0.133, "structure_is_by_analogy": true}], "energy_above_that_mixture_meV_per_atom": 53}, "notes_on_the_results": {"notes": ["Another structure of this formula, one built by analogy with a form of Mn₂PdPt, in space group Fm-3m, lies 50 meV per atom above the crystal."]}, "run_times": {"relaxation_and_ground_state": ["The learned potential PET-OMat, first guess at the structure, which DFT may not use (4 atoms): 9 s on 4 vCPUs (AMD EPYC).", "r²SCAN single point, 11 runs: from 10 s (4 atoms, 225 k-points, spin-polarised) to 86 s (8 atoms, 432 k-points, spin-polarised, light settings) on 4 vCPUs (Intel Xeon), summing to 6.4 min.", "r²SCAN single point, 3 runs (spin-polarised): from 11 s (8 atoms, 840 k-points) to 41 s (16 atoms, 216 k-points, light settings) on 16 vCPUs, summing to 81 s.", "r²SCAN relaxation, 5 runs (spin-polarised): from 13 s (4 atoms, 704 k-points, 5 steps) to 32 s (4 atoms, 4,000 k-points, 6 steps) on 16 vCPUs (Intel Xeon), summing to 2.0 min.", "r²SCAN single point with band energies (4 atoms, 4,000 k-points, bands at 616 k-points, spin-polarised): 20 s on 16 vCPUs (Intel Xeon).", "r²SCAN single point with density of states (4 atoms, 2,662 k-points, spin-polarised): 30 s on 16 vCPUs (Intel Xeon).", "r²SCAN+SOC single point with density of states (4 atoms, 2,662 k-points): 52 s on 16 vCPUs (Intel Xeon).", "Together these used 1.8 vCPU-hours."]}}